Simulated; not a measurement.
{"material": "amorphous Ta₅₈Nb₃₄Ti₈ oxide", "family": "optical oxide films and glasses", "design": {"base": "Ta", "second": "Ti", "second_percent": 8, "third": "Nb", "third_percent": 34, "fourth": null, "fourth_percent": 0}, "nominal_atomic_percent": {"Nb": 9.83, "O": 71.1, "Ta": 16.76, "Ti": 2.31}, "method": "One cell of this glass, which learned potentials quenched from the melt and DFT then relaxed. One cell's values scatter about the glass's. Springs kept the hot anions from pairing. So fast a quench leaves more disorder than a real glass has, and the composition may really crystallise or unmix. VASP then calculated the cells in r²SCAN+rVV10 at one k-point, without spin. A cell counts as relaxed if no force is over 0.15 eV/Å. A learned potential proposes how the ions follow a strain or a field, and directions in which it slides are pinned. That can leave one cell's modulus a fifth too high. The moduli are Voigt's averages, an upper bound. Neighbours are counted within 1.32 times the cation's usual distance to its three nearest anions, and their means are over the cations. The mean bond length averages each kind of bond's median. The formation energy is from the elements' crystals and molecules, whose runs had their own cutoff and k-meshes, with no correction. The electrons' responses are plain r²SCAN's. The spectrum is of independent electrons on a finer mesh, with the empty bands raised by HSE06's shift. Tauc's line is fitted where α is 30,000 to 200,000 per cm, and no gap is given where it ends well below the cells' lowest transitions. The index is at 633 nm, from ε∞ in a finite field, with that spectrum's dispersion.", "check_against_measurements": {"summary": "Against measurements on dense films and bulk glasses of oxides and oxynitrides, this method's mean error, and its root-mean-square error in a change, were: density 1% low and 5% (45 cases); Young's modulus 18% low and 21% (29 cases); index 1% high and 3% (34 cases); dielectric constant κ 3% low and 37% (76 cases); Tauc gap 13% low and 23% (31 cases, and 1 with no value). Over amorphous materials of all sorts, they were 1% high and 2% for 50 bond lengths, and 1% high and 13% for 53 coordination numbers. No formation energy or thermal conductivity was compared.", "properties": {"density": {"bar": "met", "least_change_taken_as_resolved": "12%"}, "Young's modulus": {"bar": "missed, with an error in a change of 21% (23% among films), against a bar of 11% and 64% for predicting no change", "least_change_taken_as_resolved": "26%"}, "refractive index": {"bar": "missed, with an error in a change of 4.1% among films, against a bar of 3.5% and 19% for predicting no change", "least_change_taken_as_resolved": "7%"}, "dielectric constant κ": {"bar": "missed, with an error in a change of 37% (45% among films), against a bar of 15% and 90% for predicting no change", "least_change_taken_as_resolved": "57%"}, "Tauc gap": {"bar": "missed, with an error in a change of 23%, against a bar of 9% and 39% for predicting no change", "least_change_taken_as_resolved": "26%"}, "mean bond length": {"bar": "missed, with an error in a change of 2.7% among films, against a bar of 2% and 22% for predicting no change", "least_change_taken_as_resolved": "4%"}, "mean coordination number": {"bar": "missed, with an error in a change of 13% (15% among films), against a bar of 10% and 69% for predicting no change", "least_change_taken_as_resolved": "17%"}}}, "atoms_in_the_cell": {"Nb": 10, "O": 69, "Ta": 16, "Ti": 2}, "density_g_per_cm3": 5.951, "youngs_modulus_gpa": 78.309, "mean_coordination": 5.357, "mean_bond_length_angstrom": 1.925, "formation_energy_ev_per_atom": -2.957, "static_dielectric_constant": 21.259, "refractive_index": 2.129, "tauc_gap_ev": 4.205, "bulk_modulus_gpa": 47.523, "shear_modulus_gpa": 31.954, "electronic_dielectric_constant": 4.318, "hse06_gap_between_levels_at_gamma_ev": 4.214, "failures": [], "structure_from_the_learned_potential": {"cubic_cell_side_angstrom": 11.285, "positions_angstrom": {"Nb": [[6.289, 1.423, 2.045], [3.974, 7.731, 0.148], [7.059, 10.659, 4.596], [3.516, 11.228, 10.428], [8.442, 6.798, 10.727], [6.937, 10.232, 10.614], [5.833, 8.812, 2.442], [3.355, 9.94, 6.843], [5.258, 7.092, 5.402], [4.401, 4.179, 3.55]], "O": [[4.293, 3.051, 5.131], [1.906, 10.506, 5.86], [7.562, 9.055, 3.322], [6.82, 6.125, 5.994], [0.22, 3.465, 7.818], [4.853, 6.598, 10.178], [6.683, 10.033, 8.789], [4.311, 3.499, 8.156], [2.356, 1.165, 3.782], [9.865, 6.705, 0.524], [4.245, 7.692, 1.979], [8.783, 3.979, 7.042], [11.227, 9.47, 4.256], [10.275, 0.567, 1.84], [2.409, 8.398, 7.852], [4.451, 0.245, 6.421], [1.175, 2.265, 1.133], [2.882, 3.896, 2.522], [9.863, 6.943, 3.858], [10.494, 3.193, 2.564], [0.906, 5.94, 6.874], [2.708, 5.503, 9.043], [0.4, 5.763, 2.198], [8.395, 0.116, 10.557], [9.649, 6.297, 6.767], [8.758, 11.091, 3.909], [3.387, 10.621, 8.602], [5.31, 0.168, 10.401], [6.292, 2.353, 6.944], [8.957, 5.851, 9.271], [3.176, 9.354, 10.906], [5.765, 8.867, 0.421], [10.884, 4.422, 4.861], [7.673, 0.076, 6.371], [0.276, 0.416, 8.124], [2.501, 6.56, 0.254], [11.094, 1.016, 4.536], [3.379, 0.589, 0.982], [6.369, 0.974, 4.038], [8.872, 2.238, 5.043], [10.992, 1.977, 10.1], [5.18, 10.064, 3.521], [5.94, 4.493, 2.643], [1.303, 10.607, 2.35], [8.955, 8.995, 5.727], [6.374, 2.709, 0.657], [2.474, 1.496, 9.877], [7.617, 7.657, 7.991], [0.651, 8.362, 0.894], [9.015, 1.528, 8.253], [0.336, 4.59, 11.094], [5.931, 7.34, 3.718], [6.423, 9.179, 5.938], [4.033, 8.544, 5.765], [6.613, 11.017, 1.379], [9.072, 3.576, 0.332], [9.372, 10.079, 8.29], [4.531, 6.361, 7.22], [11.034, 10.577, 10.699], [7.167, 5.743, 0.355], [0.403, 7.033, 9.729], [7.962, 2.288, 2.497], [8.601, 4.956, 2.692], [9.701, 9.218, 2.005], [6.545, 4.993, 8.595], [4.139, 5.733, 4.606], [2.462, 1.949, 7.163], [8.083, 8.646, 10.653], [4.627, 2.184, 2.599]], "Ta": [[11.142, 10.069, 1.221], [4.345, 2.162, 6.736], [4.658, 5.309, 8.671], [0.594, 6.491, 0.441], [7.832, 9.363, 7.281], [8.103, 2.015, 6.708], [1.066, 11.025, 4.228], [1.159, 1.948, 8.556], [9.957, 0.213, 9.358], [2.683, 1.92, 2.127], [1.609, 6.812, 8.36], [9.673, 1.618, 3.274], [10.694, 4.742, 6.64], [7.594, 4.125, 1.317], [9.516, 8.732, 3.912], [7.927, 5.771, 7.505]], "Ti": [[10.324, 5.161, 3.225], [10.931, 3.073, 0.352]]}}, "structure_relaxed_by_dft": {"cubic_cell_side_angstrom": 11.192, "positions_angstrom": {"Nb": [[6.277, 1.352, 1.919], [4.048, 7.671, 0.064], [6.824, 10.744, 4.663], [3.603, 11.04, 10.147], [8.465, 6.71, 10.626], [6.985, 10.098, 10.698], [5.589, 8.837, 2.505], [3.908, 9.703, 6.605], [4.973, 6.554, 5.028], [4.174, 3.781, 3.22]], "O": [[4.21, 3.03, 4.972], [2.288, 10.235, 5.775], [7.319, 9.076, 3.557], [6.691, 5.999, 5.762], [0.266, 3.55, 7.767], [4.79, 6.496, 9.965], [6.581, 10.026, 8.906], [4.271, 3.242, 8.315], [2.43, 1.144, 3.928], [9.91, 6.613, 0.492], [3.907, 8.163, 1.965], [8.74, 4.072, 7.074], [11.052, 9.539, 4.166], [10.187, 0.537, 2.015], [2.869, 8.287, 7.689], [4.563, 0.409, 6.119], [1.062, 1.885, 1.017], [2.695, 3.398, 2.227], [9.65, 7.017, 3.821], [10.481, 3.193, 2.56], [0.783, 6.177, 6.962], [2.659, 5.434, 8.937], [0.434, 5.814, 2.342], [8.359, 0.175, 10.677], [9.456, 6.398, 6.535], [8.617, 11.079, 3.979], [3.876, 10.522, 8.3], [5.33, 0.21, 10.549], [6.214, 2.588, 6.791], [8.969, 5.938, 9.072], [3.238, 9.069, 10.393], [5.833, 8.596, 0.473], [10.808, 4.507, 4.888], [7.586, 0.25, 6.432], [0.193, 0.477, 8.034], [2.657, 6.426, 0.466], [11.044, 1.076, 4.704], [3.149, 0.027, 0.805], [6.314, 1.149, 3.96], [8.794, 2.353, 5.088], [10.932, 2.012, 10.01], [5.033, 10.102, 3.706], [5.827, 4.106, 2.457], [1.346, 10.755, 2.473], [8.643, 9.044, 5.749], [6.469, 2.541, 0.496], [2.515, 1.353, 9.676], [7.39, 7.716, 7.882], [0.738, 8.359, 1.162], [8.796, 1.624, 8.385], [0.507, 4.577, 11.188], [5.787, 7.16, 3.432], [5.974, 9.526, 6.246], [4.05, 8.063, 5.441], [6.57, 10.731, 1.52], [9.083, 3.557, 0.279], [9.241, 10.118, 8.322], [4.34, 5.718, 6.823], [10.902, 10.501, 10.747], [7.146, 5.636, 0.285], [0.684, 7.208, 9.825], [7.959, 2.249, 2.443], [8.509, 4.909, 2.67], [9.456, 9.183, 1.967], [6.49, 5.013, 8.446], [3.804, 5.458, 4.018], [2.397, 1.951, 6.999], [8.145, 8.574, 10.559], [4.471, 1.762, 2.282]], "Ta": [[11.008, 10.038, 1.363], [4.279, 2.169, 6.605], [4.587, 5.082, 8.522], [0.757, 6.518, 0.577], [7.705, 9.519, 7.347], [8.01, 2.194, 6.77], [1.149, 10.989, 4.43], [1.149, 1.979, 8.453], [9.865, 0.379, 9.42], [2.498, 1.324, 2.02], [1.766, 6.924, 8.345], [9.611, 1.672, 3.411], [10.577, 4.869, 6.659], [7.573, 4.035, 1.275], [9.287, 8.827, 3.909], [7.767, 5.928, 7.324]], "Ti": [[10.202, 5.257, 3.274], [10.911, 3.097, 0.491]]}}, "run_times": ["melt and quench on the learned potential PET-MAD-S 1.6 (with VASP's single points, to correct its pressure), 6 runs (97 to 104 atoms): 3,975 to 5,383 s each on 4 vCPUs (Intel Xeon).", "r²SCAN+rVV10 relaxation in VASP, 6 runs (97 to 104 atoms): 926 to 2,372 s each on 16 vCPUs (AMD EPYC, Intel Xeon).", "r²SCAN response to a field in VASP, 4 runs (97 to 104 atoms): 1,418 to 3,994 s each on 16 vCPUs (AMD EPYC, Intel Xeon).", "r²SCAN response to a field in VASP (again, by damped steps, as the Born charges had missed their sum rule), 3 runs (97 to 104 atoms): 3,453 to 7,406 s each on 16 vCPUs (AMD EPYC, Intel Xeon).", "r²SCAN+rVV10 force constants in VASP, 4 runs (97 to 104 atoms): 690 to 1,052 s each on 16 vCPUs (AMD EPYC, Intel Xeon).", "r²SCAN+rVV10 elastic constants in VASP, 6 runs (97 to 104 atoms): 886 to 2,467 s each on 16 vCPUs (AMD EPYC, Intel Xeon).", "HSE06 levels in VASP, 4 runs (97 to 104 atoms): 327 to 375 s each on 16 vCPUs (AMD EPYC, Intel Xeon).", "r²SCAN optical spectrum in VASP, 4 runs (97 to 104 atoms): 496 to 1,027 s each on 16 vCPUs (AMD EPYC, Intel Xeon)."]}